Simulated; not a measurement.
{"formula": "Ni4Se3S", "space_group": "Pmn2_1", "property": "band gap", "method": {"name": "HSE06, without phonons or spin–orbit coupling", "program": "dft", "known_error": "In our tests HSE06 closed several narrow gaps, of up to 0.3 eV, and an optical one of 0.75 eV. A zero can also be false where the real crystal has a lower symmetry."}, "notes": ["The calculation keeps the crystal's symmetry, so it could miss a gap that needs orbitals or charges to order, or atoms to pair."], "structure": {"cell": {"a": 7.012, "b": 6.232, "c": 6}, "sites": [["Ni", "2a", 0, 0.0877, 0], ["Ni", "2a", 0, 0.8368, 0.406], ["Ni", "4b", 0.1923, 0.701, 1.0006], ["Se", "2a", 0, 0.2012, 0.3635], ["Se", "4b", 0.2215, 0.3449, 0.8633], ["S", "2a", 0, 0.8348, 0.7645]], "relaxed_in": "r²SCAN", "starting_structure": "a calculated one from the Alexandria database"}, "values": {"band_gap_eV": 0.0}, "ground_state": {"method": "r²SCAN", "program": "dft", "energy_above_hull_meV_per_atom": 54, "band_gap_eV": 0.0, "magnetic_order": "none"}, "run_times": {"this_property": ["HSE06 single point with band energies (16 atoms, 64 k-points, bands at 8 k-points): 57 s on 16 vCPUs (AMD EPYC).", "HSE06 single point (16 atoms, 64 k-points): 44 s on 16 vCPUs (AMD EPYC).", "Together these used 27 vCPU-minutes."]}}